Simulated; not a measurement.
{"formula": "InGeS3", "space_group": "C2/m", "property": "surface energy and band edges", "of": {"face": "(1 0 0)", "termination": "S, with S at 0.55 Å and InGe at 1.14 Å beneath it as cut"}, "method": {"name": "r²SCAN+rVV10 on a slab, with HSE06 for the band edges that are marked so", "program": "dft", "known_error": "In our tests on ten faces, ionisation energies were on average 0.4 eV off in HSE06 and 0.8 in r²SCAN, and up to 1.1 and 1.7 too low (MgO), and seven faces' affinities 0.3 and 0.4 eV off on average, and up to 0.9 and 1.2; the surface energy is untested."}, "notes": ["Layers, chains or molecules can stay where the learned potential left them, with forces under the limit, so the outer atoms' moves are unsure.", "The cut breaks 5.5 In–S (2.68 Å) bonds per nm², for the two new faces together.", "The slab is bare and stoichiometric. A learned potential (PET-OMat) chose its cut and starting positions, from which r²SCAN+rVV10 relaxed it, with its middle held. A reconstruction may have been missed."], "caution": "The crystal's structure or ground state is in some doubt; see the notes after the results.", "values": {"surface_energy_J_per_m2": 0.21, "ionisation_energy_eV": 5.82, "electron_affinity_eV": 4.91, "ionisation_energy_hse06_eV": 6.06, "electron_affinity_hse06_eV": 4.65, "gap_at_face_eV": 0.92, "tensile_surface_stress_averaged_over_directions_N_per_m": 0.1, "outer_atoms_move_out_from_slab_middle_A": {"S": 0.07}}, "structure": {"cell": {"a": 12.357, "b": 3.628, "c": 10.1, "beta": 90.83}, "sites": [["In", "4i", 0.0955, 0, 0.4294], ["Ge", "4i", 0.3999, 0, 0.201], ["S", "4i", 0.1456, 0, 0.9227], ["S", "4i", 0.3097, 0, 0.3903], ["S", "4i", 0.4227, 0, 0.7581]], "relaxed_in": "r²SCAN+rVV10", "starting_structure": "a calculated one from the Alexandria database", "slab": {"atoms": 40, "thickness_A": 24.7, "surface_cell": {"a": 3.63, "b": 10.1, "gamma": 90.0}}}, "ground_state": {"method": "r²SCAN+rVV10", "program": "dft", "energy_above_hull_meV_per_atom": 87, "magnetic_order": "none"}, "notes_on_the_results": {"notes": ["The remaining notes are on the crystal's structure and ground state.", "The crystal lies 87 meV per atom above another structure of this formula, one from our own calculations in space group R-3.", "At its size, the gap in r²SCAN+rVV10 is typically 20 to 40% too narrow, by our tests, and can be under half the real one."]}, "run_times": {"this_property": ["The learned potential PET-OMat, first guess at the structure, which DFT may not use (10 atoms): 10 s on 4 vCPUs (AMD EPYC).", "The learned potential PET-OMat, screening and relaxations of candidate slabs, 3 runs (at most 128 atoms): from 45 s (1 face) to 5.4 min (15 faces) on 16 vCPUs (AMD EPYC), summing to 7.7 min.", "r²SCAN+rVV10 relaxation in a fixed cell, 5 runs (10 k-points, cell with vacuum): from 18 s (30 atoms, 7 steps) to 36 s (40 atoms, 8 steps) on 16 vCPUs, summing to 2.6 min.", "r²SCAN+rVV10 single point, 6 runs (cell with vacuum): from 11 s (30 atoms, 8 k-points) to 26 s (30 atoms, 12 k-points) on 16 vCPUs, summing to 1.8 min.", "r²SCAN+rVV10 single point, 4 runs: from 9 s (10 atoms, 60 k-points) to 22 s (30 atoms, 8 k-points, cell with vacuum) on 4 vCPUs (AMD EPYC), summing to 56 s.", "r²SCAN+rVV10 single point with band energies, 2 runs (40 atoms, 12 k-points, cell with vacuum): 36 s (bands at 21 k-points) and 37 s (bands at 24 k-points) on 16 vCPUs.", "r²SCAN+rVV10 single point with band energies, 2 runs (10 atoms, bands at 1 k-point): 6 s (40 k-points) and 8 s (96 k-points) on 4 vCPUs (AMD EPYC).", "HSE06 single point with band energies (10 atoms, 96 k-points, bands at 5 k-points): 30 s on 16 vCPUs (AMD EPYC).", "HSE06 single point, 2 runs (30 atoms, 8 k-points, cell with vacuum): 51 to 77 s each on 16 vCPUs.", "Together these used 4.3 vCPU-hours.", "These runs were for 3 cuts of its faces together."]}}